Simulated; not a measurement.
{"formula": "Ag2NiNpO6", "space_group": "R-3", "property": "magnetic ground state among collinear orders", "method": {"name": "r²SCAN+U (U = 2.4 eV on Ni and 1 eV on Np)", "program": "dft", "known_error": "On oxides and halides with a U in our tests, it told rightly whether a magnet has a net moment or is an antiferromagnet in 158 of 184, missed measured ordered moments by 0.3 μB on average, and gave an order to 10 of 11 that really have none."}, "notes": ["The moments are spins alone, and a site's is that within a sphere whose radius is about 0.4 of its atom's shortest bond.", "The values with spin–orbit coupling rest on a further run, with no atom moved and the spins started along c. All the others leave it out.", "The polarisation is averaged over about 0.1 eV.", "The moments on neptunium are the spins alone, without the orbital moment, which opposes the spin and is usually as large or larger. The real moments on neptunium, and their order, may be quite different, or they may vanish."], "caution": "Some of these results are doubtful; see the notes after them.", "structure": {"cell": {"a": 5.504, "c": 13.892}, "sites": [["Ag", "6c", 0, 0, 0.2509], ["Ni", "3a", 0, 0, 0], ["Np", "3b", 0, 0, 0.5], ["O", "18f", 0.0026, 0.4101, 0.2505]], "relaxed_in": "r²SCAN+U (U = 2.4 eV on Ni and 1 eV on Np)", "starting_structure": "a calculated one from the Alexandria database"}, "values": {"magnetic_order": "ferromagnetic", "kind_of_order_is_decided_in_this_method": true, "net_moment_μB_per_formula_unit": 1.0, "magnetisation_T": 0.096, "site_moments_μB": {"Ag": -0.15, "Ni": 1.59, "Np": 0.32, "O": -0.12}, "spin_polarisation_at_fermi_level_percent": 99, "whole_band_gap_of_the_insulating_spin_eV": 1.28, "with_spin_orbit": {"sizes_of_spin_moments_μB": {"Ag": 0.14, "Ni": 1.6, "Np": 0.25}, "net_spin_moment_μB_per_formula_unit": 1.04}, "without_it_on_the_same_k_points": {"sizes_of_spin_moments_μB": {"Ag": 0.15, "Ni": 1.59, "Np": 0.32}, "net_spin_moment_μB_per_formula_unit": 1.0}, "list_of_orders": [{"order": "parallel spins", "energy_meV_per_magnetic_atom": 0}, {"order": "spins opposed in 1/3 of the Ni–Ni pairs at 5.50 Å and 1/6 at 5.62 Å", "energy_meV_per_magnetic_atom": 32}, {"order": "spins opposed in 2/3 of the Ni–Ni pairs at 5.50 Å and 2/3 at 5.62 Å", "energy_meV_per_magnetic_atom": 38}, {"order": "spins opposed in 2/3 of the Ni–Ni pairs at 5.50 Å and 1/3 at 5.62 Å", "energy_meV_per_magnetic_atom": 49}]}, "ground_state": {"method": "r²SCAN+U", "program": "dft", "energy_above_hull_meV_per_atom": 130}, "notes_on_the_results": {"notes": ["By their coarse meshes of k-points, the list's energies can be several meV off.", "The pairs that O bridges at over 140° are Ni–O–Np at 3.93 Å (151°).", "This is the lowest state found from 15 collinear starts. The list's distances and energies, per Ni, are from rougher runs with fewer k-points, on the structure relaxed from parallel spins. With the two compared states relaxed and with the full k-points, the best other state of short period (spins opposed in 2/3 of the pairs at 5.50 Å and 2/3 at 5.62 Å) lies 36 meV per Ni higher. An order that turns over less often, as with two layers up and two down, or unevenly, as with one spin in four, lies closer to parallel spins, at +32 meV per Ni with the full k-points, but isn't counted as the best other state. The list leaves out further states, from +58 up.", "The electrons with a U may settle in several states, and this is the lowest that a search found in this cell.", "It is a half-metal, with its gap in the minority spin.", "The crystal comes out as a metal with its U, which suits insulators: a U favours moments, and an order of charges or orbitals that would open a gap can be missed."]}}